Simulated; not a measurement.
{"step": "Ni(CH2CHCH2)2* → Ni(CH2CHCH2)(CH2CHCH)* + H*", "covered_by": "Si*, 3 in the cell, or 2.6 a nm²", "face": "NiSi(111)", "about": "Part of a network of reactions for the thermal atomic layer deposition of NiSi on itself. The slab was cut from the crystal at rev-vdW-DF2's lattice (a = 5.156, b = 3.364, c = 5.600 Å), and is 8.2 Å thick, with its lowest 57% of atoms held and Ni and Si outermost. In rev-vdW-DF2 it had the lowest surface energy, by only 1 to 3%, of 39 endings of 9 low-index faces that aren't polar, each in its smallest cell, at chemical potentials midway between those of the film's equilibria with its two neighbouring solids. In rev-vdW-DF2's tests of this slab with Cl, CO and an adatom, a finer k-mesh than the energies' moved an energy of adsorption by up to 0.01 eV (0.8%), a wider cell (where the site was the same) by 0.009 eV (0.7%), and more held layers by 0.03 eV (2.3%), where the percentages are of those energies' mean size.", "method": "Plane-wave PAW DFT in our DFT code. rev-vdW-DF2 made the structures and vibrations, from starts that learned potentials proposed, and r²SCAN+rVV10, optB88-vdW and RPBE are single points on those structures. optB88-vdW is close kin to rev-vdW-DF2, so their agreement shows little. RPBE has no dispersion, so it binds large fragments too weakly, to the slab and to each other. A star marks what is adsorbed. Energies are electronic, with no zero-point energy unless they say so. PET-MAD ran with D3 dispersion. The slab is Ni42Si48, with its lowest 51 atoms held, in a cell of 1.16 nm² by 25 Å, with a dipole correction. Its k-mesh is 2×2 shifted for structures and 3×3 shifted for energies, which are extrapolated from a Gaussian smearing of 0.2 eV. Each energy had a search for lower electronic states. rev-vdW-DF2's also tested for a magnet, and the other methods have spin only where it found one. In a bond or a structure the slab's atoms are marked (s) and the layer's (l), and z is from the slab's highest atom under the layer alone. Atoms count as bonded within 1.22 times the sum of their covalent radii plus 0.1 Å, and hollows of different stacking aren't told apart. Wavenumbers are with the slab held still, so by the reduced mass the stretch of a bond to one of its atoms is too low, by up to about half where that atom is much the lighter. The layer is held still too, so the stretch of a heavy atom's bond to one of its light atoms can be several times too low. The layer serves as the surface. Its atoms stay near their places in the lowest arrangement found in which all touch the slab, and none of the slab's moves by over about 1.8 Å. Each energy is taken against that layer alone. Whatever the equation names is added to the whole layer. Whether such a layer would form, or last at a process's temperature, isn't tested here. Each reactant and product is at its lowest found, in a cell of its own with the whole layer.", "the_layer_alone_in_rev-vdW-DF2": {"copies_by_their_bonds": {"Si to 2 Ni and 3 Si": 3}}, "search": "The learned potential PET-MAD began 18 scans and 40 guesses with the bonds half made, and refined the lowest. DFT tried 3 of its lowest paths, and a lower one may exist. Moves between sites are taken to be faster than the step.", "known_errors": ["Against 15 barriers of small molecules on Ru, Rh, Ir and NiAl, derived from measurements (three are those of functionals that match molecular beams, one of them RPBE), the mean absolute error was 0.41 eV (46% of the mean size) in rev-vdW-DF2, 0.50 (55%) in r²SCAN+rVV10, 0.35 (39%) in optB88-vdW and 0.16 (18%) in RPBE. On average rev-vdW-DF2 put the 7 from the gas 0.56 eV (77%) too low, the 5 splittings on the surface 0.29 eV (31%) too low and the 3 recombinations 0.28 eV (22%) too high. In rev-vdW-DF2, 29 differences between them of over 0.2 eV (0.87 on average) were 58% off, and 86% had the right sign. So rev-vdW-DF2 missed our pass mark (0.2 eV and 25%, with differences under 50% off and 85% right in sign). RPBE met it. Trends between faces are barely tested. No measured case had a halogen, a precursor or a large ligand, or was on Mo or a silicide.", "In all 26 whole reactions that were checked against tabulated enthalpies (of metal halides, carbonyls and RuO₄), all four methods put the way from the gaseous precursor to the film too far uphill, by a mean 1.6 to 1.9 eV a molecule (47% to 57% of the mean size). Their spread doesn't show this error, and how it's shared among the steps is unknown.", "That check is of clean faces. Among spectators only two values were checked, water's binding among O on Ru and CO's barrier to burning among O on Rh (with 0.44 of a layer, against the measured 0.5), and the mean absolute error was 0.18 eV (20% of the mean size) in rev-vdW-DF2, 0.33 (37%) in r²SCAN+rVV10, 0.18 (21%) in optB88-vdW and 0.27 (30%) in RPBE. These are too few for a pass.", "A lower arrangement may exist. A fragment that is no step's reactant has seldom had such a start.", "Of 161 random states and tops on covered faces, a search twice as long from another seed found one lower by over 0.1 eV for 29 (18%), by 1.12 eV at most, and only a higher one for 25. It found one for 1 of the 2 that had none.", "In 14 random cases with no spin in the narrower cells, VASP's r²SCAN+rVV10 gave the saddles' heights over their two ends within 0.008 eV of this program's on average (1.0% of their mean size), and 0.04 eV at worst."], "outcome": "The top is a saddle that was converged on DFT's forces, with a negative curvature along its mode. DFT relaxations from its two sides gave the structures before and after it. Those could stop at 0.05 eV/Å, so either may be a shelf and no true minimum.", "top_above_the_reactants_eV": {"covered": {"rev-vdW-DF2": 1.32, "r²SCAN+rVV10": 1.38, "optB88-vdW": 1.36, "RPBE": 1.32, "range": "0.06 eV, 4% of their mean size (0.06 eV without RPBE)"}, "clean": {"rev-vdW-DF2": 1.21, "r²SCAN+rVV10": 1.24, "optB88-vdW": 1.21, "RPBE": 1.26}}, "top_above_the_free_molecule_eV": {"covered": {"rev-vdW-DF2": -0.46, "r²SCAN+rVV10": -0.6, "optB88-vdW": -0.46, "RPBE": 0.89, "range": "1.49 eV, 247% of their mean size (0.14 eV without RPBE)", "signs": "differ, but only by RPBE's"}, "clean": {"rev-vdW-DF2": -1.99, "r²SCAN+rVV10": -2.32, "optB88-vdW": -2.04, "RPBE": -0.53}}, "rise_of_the_top_from_the_clean_face_eV": {"rev-vdW-DF2": 1.53, "r²SCAN+rVV10": 1.73, "optB88-vdW": 1.58, "RPBE": 1.42, "range": "0.31 eV, 20% of their mean size (0.20 eV without RPBE)", "signs": "agree"}, "rates": {"about": "By transition-state theory, at kT/h over the highest in free energy of the top and the two sides, with no tunnelling, diffusion or count of equivalent paths. Where two fragments meet, a constant is per site, and is to be multiplied by both coverages. The adsorbate's atoms vibrate harmonically on a rigid slab, with imaginary modes and those under 50 cm⁻¹ raised to that, which understates the entropy of what is loosely bound. They leave out the layer's own vibrations and the entropy of its arrangements. The products apart have no energy here, so no rise to them is counted.", "°C": [200, 300, 400], "forward": {"rev-vdW-DF2_zero_point_change_to_the_top_eV": -0.13, "rev-vdW-DF2_prefactor_over_the_top_at_300_°C_per_s": "4.7e+12", "log10_rate_constant_per_s": {"rev-vdW-DF2": [0.0, 2.2, 3.8], "r²SCAN+rVV10": [-0.6, 1.7, 3.4], "optB88-vdW": [-0.5, 1.9, 3.5], "RPBE": [0.0, 2.2, 3.8], "range": [0.6, 0.5, 0.4], "range_without_RPBE": [0.6, 0.5, 0.4]}}, "from_the_gas": {"about": "Of an ideal gas that is trapped at every collision, and then either leaves or takes this step, on 15 sites a nm².", "collisions_per_site_and_s_at_10_Pa": [6800.0, 6200.0, 5700.0], "log10_chance_per_collision": {"rev-vdW-DF2": [-0.1, -0.4, -0.8], "r²SCAN+rVV10": [0.0, 0.0, -0.2], "optB88-vdW": [-0.1, -0.4, -0.9], "RPBE": [-13.7, -12.0, -10.9], "range": [13.7, 12.0, 10.7], "range_without_RPBE": [0.1, 0.4, 0.7]}}}, "in_rev-vdW-DF2": {"apart": {"Ni(CH2CHCH2)2*": "Ni to 2 Si; C to 1 Si", "H*": "H to 1 Si"}, "along_the_path": {"before": {"eV_against_the_top_on_the_structures_mesh": -1.12, "parting_C15–H16_Å": 1.1, "bonded": "Ni to 2 Si; C to 1 Si"}, "top": {"eV_against_the_top_on_the_structures_mesh": 0.0, "parting_C15–H16_Å": 1.64, "bonded": "Ni to 2 Si; C to 1 Si"}, "after": {"eV_against_the_top_on_the_structures_mesh": -0.35, "parting_C15–H16_Å": 2.8, "bonded": "Ni to 1 Si; C to 1 Si; H to 1 Si"}}, "at_the_top": {"bonds_to_the_slab_Å": {"Ni1–Si(l)": [2.31], "Ni1–Si(s)": [2.6], "C15–Si(s)": [1.96]}, "own_bonds_Å": {"Ni1–C2": 2.05, "Ni1–C5": 2.04, "C2–C5": 1.43, "Ni1–C7": 2.21, "C5–C7": 1.39, "Ni1–C10": 2.26, "Ni1–C13": 2.06, "C10–C13": 1.39, "Ni1–C15": 2.11, "C13–C15": 1.44, "Ni1–H16": 1.58}, "bader_charge_e": -0.55, "bader_charges_e": {"Ni1": 0.32, "C2": -0.14, "C5": -0.06, "C7": -0.11, "C10": -0.11, "C13": -0.07, "C15": -0.66}, "work_function_eV": {"the_layer_alone": 4.85, "with_it": 3.66}, "wavenumbers_cm-1": "798i 48 81 87 114 130 142 177 195 202 246 344 353 388 404 477 500 564 682 706 727 761 882 884 911 933 934 959 973 1003 1006 1063 1191 1228 1234 1251 1380 1385 1426 1448 1494 1500 2986 3012 3026 3038 3039 3052 3113 3126 3129", "structure_Å": "Ni1 0.00 0.00 2.22; C2 -1.00 -1.64 2.95; H3 -2.08 -1.56 3.09; H4 -0.67 -2.49 2.35; C5 -0.13 -1.09 3.93; H6 -0.55 -0.50 4.76; C7 1.24 -1.06 3.70; H8 1.90 -0.50 4.36; H9 1.71 -1.79 3.04; C10 -1.31 1.76 2.75; H11 -2.01 1.67 3.59; H12 -1.76 2.03 1.79; C13 0.05 1.92 2.98; H14 0.41 1.96 4.01; C15 1.03 1.82 1.93; H16 1.35 0.29 1.44; H17 2.06 1.89 2.30; Si(s) 1.04 -0.99 0.04; Si(l) -1.29 -0.23 0.31; Si(s) 1.05 2.35 0.03"}}, "notes": ["The two faces' tops are bound in unlike ways, so their difference includes a change of path."], "run_times": ["a search for a fragment's layers with the learned potential PET-MAD (111 atoms): 1,681 s on 16 vCPUs (AMD EPYC).", "anneals by molecular dynamics, and relaxations with a learned potential, and not DFT (93 atoms): 109 s on one shared H100.", "relaxations with a learned potential, and not DFT (93 atoms): 1 s on one shared H100.", "rev-vdW-DF2 relaxation of a slab in our DFT code, 3 runs (93 atoms): 56 to 204 s each on 16 vCPUs (AMD EPYC, Intel Xeon).", "rev-vdW-DF2 single point on a slab in our DFT code, with a search for lower electronic states, 3 runs (93 to 110 atoms): 19 to 561 s each on 16 vCPUs (AMD EPYC, Intel Xeon).", "a search for a fragment's poses with the learned potential PET-MAD (110 atoms): 1,619 s on 16 vCPUs (AMD EPYC).", "a search for a step's saddles with the learned potential PET-MAD (110 atoms): 992 s on 16 vCPUs (AMD EPYC).", "rev-vdW-DF2 search for a saddle and its ends in our DFT code, with the learned potential PET-MAD choosing the steps (110 atoms): 1,172 s on 16 vCPUs (Intel Xeon).", "r²SCAN+rVV10 single point on a slab in our DFT code, with a search for lower electronic states, 2 runs (93 to 110 atoms): 116 to 221 s each on 16 vCPUs (AMD EPYC).", "optB88-vdW single point on a slab in our DFT code, with a search for lower electronic states, 2 runs (93 to 110 atoms): 39 to 66 s each on 16 vCPUs (AMD EPYC).", "RPBE single point on a slab in our DFT code, with a search for lower electronic states, 2 runs (93 to 110 atoms): 38 to 47 s each on 16 vCPUs (AMD EPYC).", "rev-vdW-DF2 force constants of an adsorbate by finite differences in our DFT code, 3 runs (110 atoms): 545 to 747 s each on 16 vCPUs (AMD EPYC)."]}